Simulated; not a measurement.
{"formula": "Mg2AuInS4", "space_group": "I-42m", "property": "relaxed structure and formation energy", "method": {"name": "r²SCAN", "program": "dft", "known_error": "On compounds other than oxides and halides in our tests, it missed measured formation enthalpies by 0.06 eV per atom and volumes by 1.6% on average. Its competing phases and elements may have used any of our builds. Put on one zero, their energies agreed within 0.13 meV per atom in nine of ten, but about one magnetic run in fifty ended in another state."}, "notes": ["A learned potential took the relaxation's first steps, and DFT finished it. No distortion of lower symmetry was looked for, except any that an order of spins or orbitals brings, so the crystal may be unstable against one.", "The values with spin–orbit coupling rest on a further run, with no atom moved. All the others leave it out.", "The hull is built from a list of measured and predicted phases of these elements, in the same method. Most of those were relaxed by a learned potential and then loosely by DFT, which in a few left the potential's cell as it was.", "In our tests the cohesive energies of 22 transition metals missed by 0.4 eV per atom on average, and a compound carries its elements' errors in proportion.", "The formation energy is relative to hcp Mg, fcc Au, tetragonal In and orthorhombic S₈.", "Our list of phases has no other structure of this formula, so none was compared.", "The gap in r²SCAN is typically 20 to 30% too narrow, by our tests.", "With spin–orbit coupling a gap in r²SCAN is usually too narrow, so it needn't be nearer the real one than the gap without."], "values": {"formation_energy_eV_per_atom": -1.017, "energy_above_hull_meV_per_atom": 90, "cohesive_energy_eV_per_atom": 3.65, "band_gap_eV": 1.57, "gap_is_direct": true, "least_direct_gap_eV": 1.57, "density_g_per_cm3": 4.34, "volume_Å3_per_atom": 23.36, "magnetic_order": "none", "formation_energy_with_spin_orbit_eV_per_atom": -1.012, "band_gap_with_spin_orbit_eV": 1.44, "least_direct_gap_with_spin_orbit_eV": 1.44, "dimensions_of_bonding": 3, "is_polar": false, "nearest_neighbours_Å": {"Mg–S": 2.45, "In–S": 2.47, "Au–S": 2.53}, "neighbours": {"Mg": "4 S at 2.45 Å [MgS₄ tetrahedron]", "Au": "4 S at 2.53 Å [AuS₄ tetrahedron]", "In": "4 S at 2.47 Å [InS₄ tetrahedron]", "S": "2 Mg at 2.45 Å, 1 In at 2.47 Å and 1 Au at 2.53 Å"}, "lowest_mixture_of_other_formulas": [{"formula": "MgIn2S4", "space_group": "Fd-3m", "share_of_atoms": 0.438, "formation_energy_eV_per_atom": -1.046, "structure_is_from": "the Materials Project"}, {"formula": "MgS", "space_group": "Fm-3m", "share_of_atoms": 0.375, "formation_energy_eV_per_atom": -1.677, "structure_is_from": "the Materials Project"}, {"formula": "Au2S", "space_group": "Pn-3m", "share_of_atoms": 0.188, "formation_energy_eV_per_atom": -0.112, "structure_is_from": "the Materials Project"}], "energy_above_that_mixture_meV_per_atom": 90}, "structure": {"cell": {"a": 5.773, "c": 11.212}, "sites": [["Mg", "4d", 0, 0.5, 0.25], ["Au", "2a", 0, 0, 0], ["In", "2b", 0, 0, 0.5], ["S", "8i", 0.2454, 0.2454, 0.3708]], "relaxed_in": "r²SCAN", "before_relaxation": {"source": "a calculated one from the Alexandria database", "space_group": "I-42m", "cell": {"a": 5.804, "c": 11.339}, "sites": [["Mg", "4d", 0, 0.5, 0.25], ["Au", "2a", 0, 0, 0], ["In", "2b", 0, 0, 0.5], ["S", "8i", 0.246, 0.246, 0.3705]]}}, "notes_on_the_results": {"notes": ["Through its 4 S, Mg shares corners with 4 Mg (Mg–S–Mg 113°), 4 Au and 4 In. Through its 4 S, Au shares corners with 8 Mg and 4 In. Through its 4 S, In shares corners with 8 Mg and 4 Au.", "No moments survive from a start with parallel spins.", "The band gap is direct, at Γ."]}, "run_times": {"relaxation_and_ground_state": ["The learned potential PET-MAD, first guess at the structure, which DFT may not use (8 atoms): 16 s on 4 vCPUs (AMD EPYC).", "r²SCAN single point, 3 runs (8 atoms): from 6 s (32 k-points) to 12 s (75 k-points, spin-polarised) on 4 vCPUs (AMD EPYC), summing to 28 s.", "r²SCAN relaxation (8 atoms, 75 k-points, 5 steps): 11 s on 4 vCPUs (AMD EPYC).", "r²SCAN single point with band energies, 2 runs (8 atoms, 75 k-points): 7 s (bands at 3 k-points) and 12 s (bands at 49 k-points) on 4 vCPUs (AMD EPYC).", "r²SCAN+SOC single point with band energies (8 atoms, 32 k-points, bands at 9 k-points): 15 s on 4 vCPUs (AMD EPYC).", "r²SCAN+SOC single point with band energies (8 atoms, 32 k-points, with a search for the band edges over many further k-points): 9 s on 16 vCPUs (AMD EPYC).", "Together these used 8.3 vCPU-minutes."]}}